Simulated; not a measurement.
{"material": "amorphous Al₂Sn₂O₇ on GaN", "family": "amorphous insulators on GaN and silicon carbide", "design": {"channel": "GaN", "host": "Al", "guest": "Sn", "share": 0.5, "nitrogen": 0}, "what": "one periodic stack of amorphous Al₂Sn₂O₇ and GaN(0001), with two interfaces", "formula": "Al22Ga120Sn22H18N120O86", "method": "Quenched from the melt with the learned potential PET-MAD, and partly relaxed in r²SCAN with the channel's inner planes held. The barriers use this stack's line-up, HSE06 edges for the channel, and dielectric-dependent PBE0 edges for the vibrating glass. The channel is two mirrored halves, whose backs are capped with hydrogen and face each other across a gap.", "check_against_measurements": {"summary": "Barriers for holes were compared with 18 photoemission values from three groups, mostly of simple oxides on GaN. A change of insulator within one group's values was 0.63 eV off, against 1.03 eV for predicting no change, but among the metal oxides alone it was hardly better than predicting no change. Barriers for electrons failed the same check (1.6 eV off, no better than no change), and oxynitrides, the interface's own dipole and the other properties are unchecked.", "properties": {"barrier for holes": {"bar": "missed, with an error in a change of 0.63 eV, where 0.5 was allowed and predicting no change gives 1.03", "least_change_taken_as_resolved": "0.65 eV"}}, "failed": {"barrier for electrons": "an error in a change of 1.63 eV, against a bar of 0.50 and 1.60 for predicting no change"}}, "known_limit": "Against 12 measured cases on GaN and SiC, ten of this method's conduction edges were within about 0.8 eV, as often high as low. MgO's was about 3 eV too low, and that of an oxide of Al and Ti 1.5 eV too high. So a change in the barrier for electrons between insulators was no better than predicting none.", "caveats": ["By our own rule, a cell is partly crystallised if its cations' strongest Bragg peak is over half a perfect crystal's. Glassy ones have 0.15 to 0.4 of it, and some lie between.", "The hybrid's gaps of these glasses can miss those of real films by about 2 eV either way. Silica's is 9.9 eV against a measured 8.9 (Afanas'ev and Stesmans, 2000), and MgO's barriers on GaN are 2.3 eV for holes and 0.1 for electrons, against a measured 1.2 and 2.8 (Supardan and colleagues, 2019)."], "against_photoemission": "This very pair wasn't compared. In the check's Al₂O₃ on GaN, the insulator's conduction edge over the channel's valence edge is 0.13 eV above the median of 3 series of measurements (whose values span 0.8 eV), and the barrier for holes is within 0.1 eV of the median of 2 series of measurements (whose values span 0.8 eV). In the check's Al₀.₆₄Ti₀.₃₆O₁.₆₈ on GaN, the insulator's conduction edge over the channel's valence edge is 1.55 eV above one group's measured value, and the barrier for holes is 0.66 eV above one group's measured value. This design may miss by another amount.", "quench_ps": 13.8, "partly_crystallised": false, "strongest_bragg_peak_of_the_cations": 0.24, "barriers_ev": {"electrons": -0.064, "holes": 1.249}, "r2scan_gap_at_one_k_point_ev": 2.299, "largest_force_left_ev_angstrom": 0.108, "structure_from_learned_potential": {"lattice_angstrom": [[9.567, 5.524, 0.0], [-9.567, 5.524, 0.0], [0.0, 0.0, 45.367]], "sites_fractional": [["Ga", 0.9957, 0.4945, 0.618], ["Ga", 0.1629, 0.8295, 0.6169], ["Ga", 0.9954, 0.9933, 0.6206], ["Ga", 0.1642, 0.3309, 0.6178], ["Ga", 0.3325, 0.6615, 0.6172], ["Ga", 0.3317, 0.1599, 0.6175], ["Ga", 0.4957, 0.4943, 0.6165], ["Ga", 0.6645, 0.8336, 0.6213], ["Ga", 0.4971, 0.9922, 0.618], ["Ga", 0.6658, 0.3311, 0.6162], ["Ga", 0.8315, 0.6615, 0.6169], ["Ga", 0.8323, 0.1619, 0.6189], ["N", 0.1646, 0.6621, 0.6048], ["N", 0.332, 0.9946, 0.6034], ["N", 0.163, 0.1608, 0.6059], ["N", 0.3297, 0.4947, 0.6029], ["N", 0.4999, 0.8283, 0.6037], ["N", 0.4965, 0.3274, 0.6031], ["N", 0.6639, 0.666, 0.6057], ["N", 0.8312, 0.9947, 0.6051], ["N", 0.6646, 0.1612, 0.605], ["N", 0.8321, 0.4965, 0.6025], ["N", 0.9969, 0.8311, 0.6037], ["N", 0.9968, 0.3285, 0.6038], ["Ga", 0.1663, 0.6658, 0.5614], ["Ga", 0.3336, 0.9995, 0.5609], ["Ga", 0.1656, 0.1654, 0.5619], ["Ga", 0.3325, 0.4992, 0.5606], ["Ga", 0.5007, 0.8328, 0.5612], ["Ga", 0.4993, 0.3326, 0.5606], ["Ga", 0.6664, 0.6677, 0.5619], ["Ga", 0.833, 0.9987, 0.562], ["Ga", 0.6667, 0.1658, 0.5615], ["Ga", 0.8336, 0.4998, 0.5604], ["Ga", 0.9997, 0.8337, 0.5611], ["Ga", 0.9992, 0.3324, 0.5612], ["N", 0.0, 0.5, 0.5471], ["N", 0.1667, 0.8333, 0.5471], ["N", 0.0, 0.0, 0.5471], ["N", 0.1667, 0.3333, 0.5471], ["N", 0.3333, 0.6667, 0.5471], ["N", 0.3333, 0.1667, 0.5471], ["N", 0.5, 0.5, 0.5471], ["N", 0.6667, 0.8333, 0.5471], ["N", 0.5, 0.0, 0.5471], ["N", 0.6667, 0.3333, 0.5471], ["N", 0.8333, 0.6667, 0.5471], ["N", 0.8333, 0.1667, 0.5471], ["Ga", 0.0, 0.5, 0.504], ["Ga", 0.1667, 0.8333, 0.504], ["Ga", 0.0, 0.0, 0.504], ["Ga", 0.1667, 0.3333, 0.504], ["Ga", 0.3333, 0.6667, 0.504], ["Ga", 0.3333, 0.1667, 0.504], ["Ga", 0.5, 0.5, 0.504], ["Ga", 0.6667, 0.8333, 0.504], ["Ga", 0.5, 0.0, 0.504], ["Ga", 0.6667, 0.3333, 0.504], ["Ga", 0.8333, 0.6667, 0.504], ["Ga", 0.8333, 0.1667, 0.504], ["N", 0.1667, 0.6667, 0.4899], ["N", 0.3333, 1.0, 0.4899], ["N", 0.1667, 0.1667, 0.4899], ["N", 0.3333, 0.5, 0.4899], ["N", 0.5, 0.8333, 0.4899], ["N", 0.5, 0.3333, 0.4899], ["N", 0.6667, 0.6667, 0.4899], ["N", 0.8333, 1.0, 0.4899], ["N", 0.6667, 0.1667, 0.4899], ["N", 0.8333, 0.5, 0.4899], ["N", 0.0, 0.8333, 0.4899], ["N", 1.0, 0.3333, 0.4899], ["Ga", 0.1667, 0.6667, 0.4467], ["Ga", 0.3333, 1.0, 0.4467], ["Ga", 0.1667, 0.1667, 0.4467], ["Ga", 0.3333, 0.5, 0.4467], ["Ga", 0.5, 0.8333, 0.4467], ["Ga", 0.5, 0.3333, 0.4467], ["Ga", 0.6667, 0.6667, 0.4467], ["Ga", 0.8333, 1.0, 0.4467], ["Ga", 0.6667, 0.1667, 0.4467], ["Ga", 0.8333, 0.5, 0.4467], ["Ga", 0.0, 0.8333, 0.4467], ["Ga", 1.0, 0.3333, 0.4467], ["N", 0.0, 0.5, 0.4326], ["N", 0.1667, 0.8333, 0.4326], ["N", 0.0, 0.0, 0.4326], ["N", 0.1667, 0.3333, 0.4326], ["N", 0.3333, 0.6667, 0.4326], ["N", 0.3333, 0.1667, 0.4326], ["N", 0.5, 0.5, 0.4326], ["N", 0.6667, 0.8333, 0.4326], ["N", 0.5, 0.0, 0.4326], ["N", 0.6667, 0.3333, 0.4326], ["N", 0.8333, 0.6667, 0.4326], ["N", 0.8333, 0.1667, 0.4326], ["Ga", 0.0, 0.5, 0.3895], ["Ga", 0.1667, 0.8333, 0.3895], ["Ga", 0.0, 0.0, 0.3895], ["Ga", 0.1667, 0.3333, 0.3895], ["Ga", 0.3333, 0.6667, 0.3895], ["Ga", 0.3333, 0.1667, 0.3895], ["Ga", 0.5, 0.5, 0.3895], ["Ga", 0.6667, 0.8333, 0.3895], ["Ga", 0.5, 0.0, 0.3895], ["Ga", 0.6667, 0.3333, 0.3895], ["Ga", 0.8333, 0.6667, 0.3895], ["Ga", 0.8333, 0.1667, 0.3895], ["N", 0.1667, 0.6667, 0.3754], ["N", 0.3333, 1.0, 0.3754], ["N", 0.1667, 0.1667, 0.3754], ["N", 0.3333, 0.5, 0.3754], ["N", 0.5, 0.8333, 0.3754], ["N", 0.5, 0.3333, 0.3754], ["N", 0.6667, 0.6667, 0.3754], ["N", 0.8333, 1.0, 0.3754], ["N", 0.6667, 0.1667, 0.3754], ["N", 0.8333, 0.5, 0.3754], ["N", 0.0, 0.8333, 0.3754], ["N", 1.0, 0.3333, 0.3754], ["H", 0.3333, 1.0, 0.3529], ["H", 0.1667, 0.1667, 0.3529], ["H", 0.3333, 0.5, 0.3529], ["H", 0.5, 0.8333, 0.3529], ["H", 0.6667, 0.6667, 0.3529], ["H", 0.6667, 0.1667, 0.3529], ["H", 0.8333, 0.5, 0.3529], ["H", 0.0, 0.8333, 0.3529], ["H", 1.0, 0.3333, 0.3529], ["Ga", 0.9988, 0.4965, 0.998], ["Ga", 0.1652, 0.8292, 0.9998], ["Ga", 0.0019, 0.0054, 0.9996], ["Ga", 0.1755, 0.3358, 0.9983], ["Ga", 0.3349, 0.664, 0.0021], ["Ga", 0.3341, 0.1635, 0.9997], ["Ga", 0.5066, 0.5013, 0.0014], ["Ga", 0.671, 0.8313, 0.0004], ["Ga", 0.5022, 0.0005, 0.0003], ["Ga", 0.6671, 0.3307, 0.0], ["Ga", 0.8364, 0.6666, 0.9997], ["Ga", 0.8323, 0.1661, 0.0015], ["N", 0.165, 0.6615, 0.0143], ["N", 0.3323, 0.9969, 0.014], ["N", 0.1709, 0.1684, 0.0139], ["N", 0.3371, 0.499, 0.0148], ["N", 0.5036, 0.8335, 0.0138], ["N", 0.4999, 0.3299, 0.0139], ["N", 0.6727, 0.6678, 0.0153], ["N", 0.8352, 0.0009, 0.0147], ["N", 0.6657, 0.1647, 0.0155], ["N", 0.8339, 0.4988, 0.0139], ["N", 0.002, 0.8373, 0.0132], ["N", 0.0058, 0.3329, 0.0127], ["Ga", 0.1656, 0.6655, 0.0571], ["Ga", 0.3331, 0.9994, 0.057], ["Ga", 0.1675, 0.167, 0.0568], ["Ga", 0.3334, 0.499, 0.0574], ["Ga", 0.5009, 0.8337, 0.0571], ["Ga", 0.5002, 0.3324, 0.057], ["Ga", 0.6677, 0.667, 0.0575], ["Ga", 0.8338, 1.0, 0.0573], ["Ga", 0.6665, 0.1663, 0.0577], ["Ga", 0.8335, 0.5, 0.0567], ["Ga", 0.0001, 0.834, 0.0566], ["Ga", 0.0017, 0.3341, 0.0564], ["N", 0.0, 0.5, 0.0714], ["N", 0.1667, 0.8333, 0.0714], ["N", 0.0, 0.0, 0.0714], ["N", 0.1667, 0.3333, 0.0714], ["N", 0.3333, 0.6667, 0.0714], ["N", 0.3333, 0.1667, 0.0714], ["N", 0.5, 0.5, 0.0714], ["N", 0.6667, 0.8333, 0.0714], ["N", 0.5, 0.0, 0.0714], ["N", 0.6667, 0.3333, 0.0714], ["N", 0.8333, 0.6667, 0.0714], ["N", 0.8333, 0.1667, 0.0714], ["Ga", 0.0, 0.5, 0.1145], ["Ga", 0.1667, 0.8333, 0.1145], ["Ga", 0.0, 0.0, 0.1145], ["Ga", 0.1667, 0.3333, 0.1145], ["Ga", 0.3333, 0.6667, 0.1145], ["Ga", 0.3333, 0.1667, 0.1145], ["Ga", 0.5, 0.5, 0.1145], ["Ga", 0.6667, 0.8333, 0.1145], ["Ga", 0.5, 0.0, 0.1145], ["Ga", 0.6667, 0.3333, 0.1145], ["Ga", 0.8333, 0.6667, 0.1145], ["Ga", 0.8333, 0.1667, 0.1145], ["N", 0.1667, 0.6667, 0.1286], ["N", 0.3333, 1.0, 0.1286], ["N", 0.1667, 0.1667, 0.1286], ["N", 0.3333, 0.5, 0.1286], ["N", 0.5, 0.8333, 0.1286], ["N", 0.5, 0.3333, 0.1286], ["N", 0.6667, 0.6667, 0.1286], ["N", 0.8333, 1.0, 0.1286], ["N", 0.6667, 0.1667, 0.1286], ["N", 0.8333, 0.5, 0.1286], ["N", 0.0, 0.8333, 0.1286], ["N", 1.0, 0.3333, 0.1286], ["Ga", 0.1667, 0.6667, 0.1717], ["Ga", 0.3333, 1.0, 0.1717], ["Ga", 0.1667, 0.1667, 0.1717], ["Ga", 0.3333, 0.5, 0.1717], ["Ga", 0.5, 0.8333, 0.1717], ["Ga", 0.5, 0.3333, 0.1717], ["Ga", 0.6667, 0.6667, 0.1717], ["Ga", 0.8333, 1.0, 0.1717], ["Ga", 0.6667, 0.1667, 0.1717], ["Ga", 0.8333, 0.5, 0.1717], ["Ga", 0.0, 0.8333, 0.1717], ["Ga", 1.0, 0.3333, 0.1717], ["N", 0.0, 0.5, 0.1859], ["N", 0.1667, 0.8333, 0.1859], ["N", 0.0, 0.0, 0.1859], ["N", 0.1667, 0.3333, 0.1859], ["N", 0.3333, 0.6667, 0.1859], ["N", 0.3333, 0.1667, 0.1859], ["N", 0.5, 0.5, 0.1859], ["N", 0.6667, 0.8333, 0.1859], ["N", 0.5, 0.0, 0.1859], ["N", 0.6667, 0.3333, 0.1859], ["N", 0.8333, 0.6667, 0.1859], ["N", 0.8333, 0.1667, 0.1859], ["Ga", 0.0, 0.5, 0.229], ["Ga", 0.1667, 0.8333, 0.229], ["Ga", 0.0, 0.0, 0.229], ["Ga", 0.1667, 0.3333, 0.229], ["Ga", 0.3333, 0.6667, 0.229], ["Ga", 0.3333, 0.1667, 0.229], ["Ga", 0.5, 0.5, 0.229], ["Ga", 0.6667, 0.8333, 0.229], ["Ga", 0.5, 0.0, 0.229], ["Ga", 0.6667, 0.3333, 0.229], ["Ga", 0.8333, 0.6667, 0.229], ["Ga", 0.8333, 0.1667, 0.229], ["N", 0.1667, 0.6667, 0.2431], ["N", 0.3333, 1.0, 0.2431], ["N", 0.1667, 0.1667, 0.2431], ["N", 0.3333, 0.5, 0.2431], ["N", 0.5, 0.8333, 0.2431], ["N", 0.5, 0.3333, 0.2431], ["N", 0.6667, 0.6667, 0.2431], ["N", 0.8333, 1.0, 0.2431], ["N", 0.6667, 0.1667, 0.2431], ["N", 0.8333, 0.5, 0.2431], ["N", 0.0, 0.8333, 0.2431], ["N", 1.0, 0.3333, 0.2431], ["H", 0.3333, 1.0, 0.2656], ["H", 0.1667, 0.1667, 0.2656], ["H", 0.3333, 0.5, 0.2656], ["H", 0.5, 0.8333, 0.2656], ["H", 0.6667, 0.6667, 0.2656], ["H", 0.6667, 0.1667, 0.2656], ["H", 0.8333, 0.5, 0.2656], ["H", 0.0, 0.8333, 0.2656], ["H", 1.0, 0.3333, 0.2656], ["O", 0.502, 0.1585, 0.7027], ["O", 0.521, 0.3338, 0.9114], ["Al", 0.2096, 0.8573, 0.8855], ["Sn", 0.4429, 0.1161, 0.8374], ["Sn", 0.9834, 0.8058, 0.6842], ["O", 0.4716, 0.9506, 0.6578], ["Al", 0.9257, 0.0688, 0.828], ["O", 0.3536, 0.3363, 0.705], ["O", 0.3515, 0.1661, 0.7537], ["O", 0.1546, 0.7918, 0.9602], ["O", 0.6644, 0.1912, 0.9123], ["O", 0.7776, 0.3773, 0.7551], ["Al", 0.1922, 0.357, 0.8183], ["Sn", 0.3324, 0.4901, 0.6834], ["O", 0.0869, 0.6067, 0.7451], ["O", 0.3513, 0.976, 0.9096], ["O", 0.23, 0.9847, 0.8568], ["O", 0.1594, 0.7194, 0.804], ["Sn", 0.3333, 0.9775, 0.6822], ["O", 0.0459, 0.9029, 0.7933], ["Sn", 0.33, 0.8158, 0.9378], ["O", 0.8934, 0.0146, 0.7576], ["O", 0.5521, 0.2727, 0.809], ["O", 0.2657, 0.4637, 0.901], ["Sn", 0.2812, 0.6212, 0.8742], ["O", 0.7103, 0.8399, 0.9607], ["Al", 0.3203, 0.7497, 0.788], ["O", 0.8497, 0.6485, 0.6565], ["O", 0.6567, 0.8653, 0.6626], ["O", 0.5369, 0.5328, 0.9622], ["Sn", 0.8641, 0.8361, 0.7761], ["O", 0.2308, 0.7546, 0.8575], ["Al", 0.1829, 0.177, 0.942], ["Sn", 0.4869, 0.164, 0.9329], ["O", 0.0181, 0.0676, 0.9599], ["O", 0.1621, 0.3549, 0.6581], ["O", 0.6642, 0.4825, 0.7033], ["O", 0.5587, 0.0794, 0.7604], ["Sn", 0.6696, 0.9663, 0.7688], ["O", 0.167, 0.6856, 0.9114], ["O", 0.5081, 0.8213, 0.7987], ["Sn", 0.5265, 0.4196, 0.8284], ["O", 0.7193, 0.7989, 0.8616], ["O", 0.3143, 0.8604, 0.7594], ["O", 0.3175, 0.1495, 0.9576], ["O", 0.8543, 0.1579, 0.6592], ["Al", 0.6851, 0.4551, 0.8961], ["Sn", 0.6732, 0.2011, 0.7267], ["O", 0.9953, 0.3465, 0.7638], ["O", 0.0517, 0.8238, 0.9019], ["O", 0.4982, 0.664, 0.7033], ["O", 0.3524, 0.1478, 0.6582], ["O", 0.8465, 0.6739, 0.9589], ["O", 0.9669, 0.4717, 0.658], ["O", 0.6754, 0.9542, 0.9035], ["O", 0.6699, 0.3585, 0.6561], ["O", 0.8242, 0.8198, 0.7068], ["Al", 0.1391, 0.8631, 0.8194], ["O", 0.3415, 0.6596, 0.9612], ["O", 0.1609, 0.891, 0.7121], ["O", 0.8861, 0.4288, 0.8151], ["O", 0.3496, 0.8164, 0.7029], ["Sn", 0.0451, 0.5735, 0.8353], ["O", 0.9606, 0.4707, 0.9582], ["O", 0.3611, 0.656, 0.657], ["O", 0.4753, 0.7075, 0.8556], ["O", 0.7816, 0.142, 0.7909], ["Sn", 0.8314, 0.0209, 0.9365], ["Sn", 0.07, 0.3015, 0.8857], ["O", 0.9087, 0.2164, 0.9126], ["O", 0.8222, 0.6576, 0.7543], ["O", 0.8874, 0.1671, 0.8548], ["Al", 0.9014, 0.5549, 0.7415], ["O", 0.1967, 0.3223, 0.753], ["Sn", 0.7208, 0.1188, 0.8791], ["O", 0.4657, 0.4597, 0.6561], ["O", 0.4752, 0.9924, 0.9596], ["O", 0.1707, 0.4767, 0.7083], ["O", 0.1556, 0.1689, 0.9035], ["O", 0.9357, 0.6208, 0.7047], ["O", 0.3235, 0.9912, 0.8056], ["O", 0.8057, 0.1594, 0.9614], ["O", 0.4938, 0.489, 0.752], ["O", 0.2285, 0.3468, 0.9574], ["O", 0.5635, 0.047, 0.8517], ["Al", 0.194, 0.1314, 0.8657], ["O", 0.9867, 0.7309, 0.8431], ["Al", 0.3472, 0.3132, 0.7444], ["Sn", 0.6509, 0.638, 0.7251], ["O", 0.3606, 0.4096, 0.8044], ["Al", 0.5833, 0.7778, 0.889], ["Al", 0.1575, 0.4768, 0.7483], ["O", 0.1572, 0.8494, 0.6572], ["Al", 0.8224, 0.4889, 0.6778], ["O", 0.8553, 0.8779, 0.9153], ["Al", 0.7348, 0.7136, 0.9354], ["Al", 0.0195, 0.1959, 0.763], ["Sn", 0.5008, 0.3232, 0.6807], ["Al", 0.4801, 0.8028, 0.6796], ["O", 0.9699, 0.9652, 0.6618], ["O", 0.6578, 0.2962, 0.9605], ["O", 0.2044, 0.5194, 0.8276], ["O", 0.5927, 0.6194, 0.8095], ["Sn", 0.9946, 0.3317, 0.6837], ["O", 0.5739, 0.6495, 0.9138], ["O", 0.7821, 0.9107, 0.8101], ["Sn", 0.8287, 0.0002, 0.6897], ["O", 0.0088, 0.0045, 0.8535], ["O", 0.0597, 0.4737, 0.8737], ["O", 0.052, 0.1966, 0.8029], ["Sn", 0.3931, 0.5342, 0.9366], ["Al", 0.457, 0.5711, 0.7814], ["Al", 0.384, 0.0438, 0.7687], ["O", 0.687, 0.0183, 0.7206], ["O", 0.6675, 0.4776, 0.8586], ["Al", 0.6148, 0.7728, 0.8281], ["O", 0.418, 0.7496, 0.9065], ["O", 0.8245, 0.3416, 0.7008], ["Sn", 0.8984, 0.8086, 0.8751], ["O", 0.8353, 0.446, 0.9113], ["O", 0.314, 0.6001, 0.7693], ["O", 0.6559, 0.7701, 0.7591], ["O", 0.1732, 0.2779, 0.8529], ["O", 0.7917, 0.6379, 0.9047], ["Al", 0.8103, 0.312, 0.9386], ["Sn", 0.9775, 0.64, 0.93], ["Al", 0.8462, 0.3208, 0.7853], ["O", 0.9753, 0.1762, 0.7104], ["O", 0.3787, 0.2432, 0.8537], ["Al", 0.2109, 0.7716, 0.7291]]}, "structure_after_r2scan": {"lattice_angstrom": [[9.567, 5.524, 0.0], [-9.567, 5.524, 0.0], [0.0, 0.0, 45.367]], "sites_fractional": [["Ga", 0.9963, 0.4971, 0.618], ["Ga", 0.1636, 0.8323, 0.6171], ["Ga", 0.9959, 0.9958, 0.6205], ["Ga", 0.1648, 0.3337, 0.6178], ["Ga", 0.3334, 0.6642, 0.6173], ["Ga", 0.3325, 0.1628, 0.6176], ["Ga", 0.4963, 0.497, 0.6165], ["Ga", 0.665, 0.8365, 0.6213], ["Ga", 0.4977, 0.9949, 0.618], ["Ga", 0.6665, 0.3341, 0.6166], ["Ga", 0.8324, 0.6642, 0.617], ["Ga", 0.8332, 0.1645, 0.6188], ["N", 0.1653, 0.6649, 0.6049], ["N", 0.3327, 0.9974, 0.6036], ["N", 0.1638, 0.1636, 0.606], ["N", 0.3305, 0.4974, 0.603], ["N", 0.5007, 0.8311, 0.6039], ["N", 0.4974, 0.3301, 0.6033], ["N", 0.6647, 0.6686, 0.6058], ["N", 0.8318, 0.9972, 0.6051], ["N", 0.6653, 0.1641, 0.6052], ["N", 0.8327, 0.4989, 0.6026], ["N", 0.9978, 0.8337, 0.6038], ["N", 0.9976, 0.3312, 0.6038], ["Ga", 0.1664, 0.6662, 0.5615], ["Ga", 0.3336, 0.9997, 0.561], ["Ga", 0.1657, 0.1658, 0.562], ["Ga", 0.3327, 0.4995, 0.5607], ["Ga", 0.5009, 0.8331, 0.5613], ["Ga", 0.4996, 0.3327, 0.5607], ["Ga", 0.6666, 0.668, 0.5619], ["Ga", 0.833, 0.9991, 0.562], ["Ga", 0.6667, 0.166, 0.5616], ["Ga", 0.8336, 0.5001, 0.5605], ["Ga", 0.9997, 0.834, 0.5612], ["Ga", 0.9995, 0.333, 0.5612], ["N", 0.0, 0.5, 0.5471], ["N", 0.1667, 0.8333, 0.5471], ["N", 0.0, 0.0, 0.5471], ["N", 0.1667, 0.3333, 0.5471], ["N", 0.3333, 0.6667, 0.5471], ["N", 0.3333, 0.1667, 0.5471], ["N", 0.5, 0.5, 0.5471], ["N", 0.6667, 0.8333, 0.5471], ["N", 0.5, 0.0, 0.5471], ["N", 0.6667, 0.3333, 0.5471], ["N", 0.8333, 0.6667, 0.5471], ["N", 0.8333, 0.1667, 0.5471], ["Ga", 0.0, 0.5, 0.504], ["Ga", 0.1667, 0.8333, 0.504], ["Ga", 0.0, 0.0, 0.504], ["Ga", 0.1667, 0.3333, 0.504], ["Ga", 0.3333, 0.6667, 0.504], ["Ga", 0.3333, 0.1667, 0.504], ["Ga", 0.5, 0.5, 0.504], ["Ga", 0.6667, 0.8333, 0.504], ["Ga", 0.5, 0.0, 0.504], ["Ga", 0.6667, 0.3333, 0.504], ["Ga", 0.8333, 0.6667, 0.504], ["Ga", 0.8333, 0.1667, 0.504], ["N", 0.1667, 0.6667, 0.4899], ["N", 0.3333, 1.0, 0.4899], ["N", 0.1667, 0.1667, 0.4899], ["N", 0.3333, 0.5, 0.4899], ["N", 0.5, 0.8333, 0.4899], ["N", 0.5, 0.3333, 0.4899], ["N", 0.6667, 0.6667, 0.4899], ["N", 0.8333, 1.0, 0.4899], ["N", 0.6667, 0.1667, 0.4899], ["N", 0.8333, 0.5, 0.4899], ["N", 0.0, 0.8333, 0.4899], ["N", 1.0, 0.3333, 0.4899], ["Ga", 0.1667, 0.6667, 0.4467], ["Ga", 0.3333, 1.0, 0.4467], ["Ga", 0.1667, 0.1667, 0.4467], ["Ga", 0.3333, 0.5, 0.4467], ["Ga", 0.5, 0.8333, 0.4467], ["Ga", 0.5, 0.3333, 0.4467], ["Ga", 0.6667, 0.6667, 0.4467], ["Ga", 0.8333, 1.0, 0.4467], ["Ga", 0.6667, 0.1667, 0.4467], ["Ga", 0.8333, 0.5, 0.4467], ["Ga", 0.0, 0.8333, 0.4467], ["Ga", 1.0, 0.3333, 0.4467], ["N", 0.0, 0.5, 0.4326], ["N", 0.1667, 0.8333, 0.4326], ["N", 0.0, 0.0, 0.4326], ["N", 0.1667, 0.3333, 0.4326], ["N", 0.3333, 0.6667, 0.4326], ["N", 0.3333, 0.1667, 0.4326], ["N", 0.5, 0.5, 0.4326], ["N", 0.6667, 0.8333, 0.4326], ["N", 0.5, 0.0, 0.4326], ["N", 0.6667, 0.3333, 0.4326], ["N", 0.8333, 0.6667, 0.4326], ["N", 0.8333, 0.1667, 0.4326], ["Ga", 0.0, 0.5, 0.3895], ["Ga", 0.1667, 0.8333, 0.3895], ["Ga", 0.0, 0.0, 0.3895], ["Ga", 0.1667, 0.3333, 0.3895], ["Ga", 0.3333, 0.6667, 0.3895], ["Ga", 0.3333, 0.1667, 0.3895], ["Ga", 0.5, 0.5, 0.3895], ["Ga", 0.6667, 0.8333, 0.3895], ["Ga", 0.5, 0.0, 0.3895], ["Ga", 0.6667, 0.3333, 0.3895], ["Ga", 0.8333, 0.6667, 0.3895], ["Ga", 0.8333, 0.1667, 0.3895], ["N", 0.1667, 0.6667, 0.3754], ["N", 0.3333, 1.0, 0.3754], ["N", 0.1667, 0.1667, 0.3754], ["N", 0.3333, 0.5, 0.3754], ["N", 0.5, 0.8333, 0.3754], ["N", 0.5, 0.3333, 0.3754], ["N", 0.6667, 0.6667, 0.3754], ["N", 0.8333, 1.0, 0.3754], ["N", 0.6667, 0.1667, 0.3754], ["N", 0.8333, 0.5, 0.3754], ["N", 0.0, 0.8333, 0.3754], ["N", 1.0, 0.3333, 0.3754], ["H", 0.3333, 1.0, 0.3529], ["H", 0.1667, 0.1667, 0.3529], ["H", 0.3333, 0.5, 0.3529], ["H", 0.5, 0.8333, 0.3529], ["H", 0.6667, 0.6667, 0.3529], ["H", 0.6667, 0.1667, 0.3529], ["H", 0.8333, 0.5, 0.3529], ["H", 0.0, 0.8333, 0.3529], ["H", 1.0, 0.3333, 0.3529], ["Ga", 0.9985, 0.4989, 0.9982], ["Ga", 0.1647, 0.8316, 0.0001], ["Ga", 0.0017, 0.0082, 0.9998], ["Ga", 0.175, 0.3385, 0.9988], ["Ga", 0.3348, 0.6669, 0.0018], ["Ga", 0.3336, 0.166, 0.0001], ["Ga", 0.5067, 0.5039, 0.0016], ["Ga", 0.6712, 0.8342, 0.0007], ["Ga", 0.5018, 0.0031, 0.0004], ["Ga", 0.6669, 0.3333, 0.0005], ["Ga", 0.836, 0.6691, 0.9997], ["Ga", 0.8318, 0.1685, 0.0017], ["N", 0.1652, 0.6638, 0.0142], ["N", 0.3321, 0.9993, 0.0141], ["N", 0.1706, 0.171, 0.0141], ["N", 0.3372, 0.5022, 0.0147], ["N", 0.5033, 0.836, 0.0137], ["N", 0.4996, 0.3324, 0.014], ["N", 0.6728, 0.6704, 0.0154], ["N", 0.8353, 0.0036, 0.0148], ["N", 0.6655, 0.167, 0.0156], ["N", 0.834, 0.5015, 0.014], ["N", 0.0018, 0.8397, 0.0133], ["N", 0.0053, 0.3353, 0.0128], ["Ga", 0.1657, 0.6657, 0.0571], ["Ga", 0.333, 0.9998, 0.0571], ["Ga", 0.1673, 0.1674, 0.057], ["Ga", 0.3334, 0.4997, 0.0574], ["Ga", 0.5009, 0.8341, 0.0571], ["Ga", 0.5, 0.3328, 0.0571], ["Ga", 0.668, 0.6673, 0.0576], ["Ga", 0.8338, 0.0004, 0.0574], ["Ga", 0.6662, 0.1665, 0.0578], ["Ga", 0.8335, 0.5003, 0.0569], ["Ga", 0.0001, 0.8343, 0.0567], ["Ga", 0.0015, 0.3343, 0.0565], ["N", 0.0, 0.5, 0.0714], ["N", 0.1667, 0.8333, 0.0714], ["N", 0.0, 0.0, 0.0714], ["N", 0.1667, 0.3333, 0.0714], ["N", 0.3333, 0.6667, 0.0714], ["N", 0.3333, 0.1667, 0.0714], ["N", 0.5, 0.5, 0.0714], ["N", 0.6667, 0.8333, 0.0714], ["N", 0.5, 0.0, 0.0714], ["N", 0.6667, 0.3333, 0.0714], ["N", 0.8333, 0.6667, 0.0714], ["N", 0.8333, 0.1667, 0.0714], ["Ga", 0.0, 0.5, 0.1145], ["Ga", 0.1667, 0.8333, 0.1145], ["Ga", 0.0, 0.0, 0.1145], ["Ga", 0.1667, 0.3333, 0.1145], ["Ga", 0.3333, 0.6667, 0.1145], ["Ga", 0.3333, 0.1667, 0.1145], ["Ga", 0.5, 0.5, 0.1145], ["Ga", 0.6667, 0.8333, 0.1145], ["Ga", 0.5, 0.0, 0.1145], ["Ga", 0.6667, 0.3333, 0.1145], ["Ga", 0.8333, 0.6667, 0.1145], ["Ga", 0.8333, 0.1667, 0.1145], ["N", 0.1667, 0.6667, 0.1286], ["N", 0.3333, 1.0, 0.1286], ["N", 0.1667, 0.1667, 0.1286], ["N", 0.3333, 0.5, 0.1286], ["N", 0.5, 0.8333, 0.1286], ["N", 0.5, 0.3333, 0.1286], ["N", 0.6667, 0.6667, 0.1286], ["N", 0.8333, 1.0, 0.1286], ["N", 0.6667, 0.1667, 0.1286], ["N", 0.8333, 0.5, 0.1286], ["N", 0.0, 0.8333, 0.1286], ["N", 1.0, 0.3333, 0.1286], ["Ga", 0.1667, 0.6667, 0.1717], ["Ga", 0.3333, 1.0, 0.1717], ["Ga", 0.1667, 0.1667, 0.1717], ["Ga", 0.3333, 0.5, 0.1717], ["Ga", 0.5, 0.8333, 0.1717], ["Ga", 0.5, 0.3333, 0.1717], ["Ga", 0.6667, 0.6667, 0.1717], ["Ga", 0.8333, 1.0, 0.1717], ["Ga", 0.6667, 0.1667, 0.1717], ["Ga", 0.8333, 0.5, 0.1717], ["Ga", 0.0, 0.8333, 0.1717], ["Ga", 1.0, 0.3333, 0.1717], ["N", 0.0, 0.5, 0.1859], ["N", 0.1667, 0.8333, 0.1859], ["N", 0.0, 0.0, 0.1859], ["N", 0.1667, 0.3333, 0.1859], ["N", 0.3333, 0.6667, 0.1859], ["N", 0.3333, 0.1667, 0.1859], ["N", 0.5, 0.5, 0.1859], ["N", 0.6667, 0.8333, 0.1859], ["N", 0.5, 0.0, 0.1859], ["N", 0.6667, 0.3333, 0.1859], ["N", 0.8333, 0.6667, 0.1859], ["N", 0.8333, 0.1667, 0.1859], ["Ga", 0.0, 0.5, 0.229], ["Ga", 0.1667, 0.8333, 0.229], ["Ga", 0.0, 0.0, 0.229], ["Ga", 0.1667, 0.3333, 0.229], ["Ga", 0.3333, 0.6667, 0.229], ["Ga", 0.3333, 0.1667, 0.229], ["Ga", 0.5, 0.5, 0.229], ["Ga", 0.6667, 0.8333, 0.229], ["Ga", 0.5, 0.0, 0.229], ["Ga", 0.6667, 0.3333, 0.229], ["Ga", 0.8333, 0.6667, 0.229], ["Ga", 0.8333, 0.1667, 0.229], ["N", 0.1667, 0.6667, 0.2431], ["N", 0.3333, 1.0, 0.2431], ["N", 0.1667, 0.1667, 0.2431], ["N", 0.3333, 0.5, 0.2431], ["N", 0.5, 0.8333, 0.2431], ["N", 0.5, 0.3333, 0.2431], ["N", 0.6667, 0.6667, 0.2431], ["N", 0.8333, 1.0, 0.2431], ["N", 0.6667, 0.1667, 0.2431], ["N", 0.8333, 0.5, 0.2431], ["N", 0.0, 0.8333, 0.2431], ["N", 1.0, 0.3333, 0.2431], ["H", 0.3333, 1.0, 0.2656], ["H", 0.1667, 0.1667, 0.2656], ["H", 0.3333, 0.5, 0.2656], ["H", 0.5, 0.8333, 0.2656], ["H", 0.6667, 0.6667, 0.2656], ["H", 0.6667, 0.1667, 0.2656], ["H", 0.8333, 0.5, 0.2656], ["H", 0.0, 0.8333, 0.2656], ["H", 1.0, 0.3333, 0.2656], ["O", 0.5034, 0.1649, 0.703], ["O", 0.5176, 0.3421, 0.9124], ["Al", 0.2069, 0.867, 0.8856], ["Sn", 0.4382, 0.1245, 0.8381], ["Sn", 0.9846, 0.8113, 0.6843], ["O", 0.4717, 0.9552, 0.658], ["Al", 0.9224, 0.0776, 0.8287], ["O", 0.3548, 0.343, 0.7053], ["O", 0.3524, 0.1732, 0.7539], ["O", 0.1535, 0.7963, 0.9604], ["O", 0.6619, 0.1995, 0.9125], ["O", 0.7786, 0.3853, 0.7551], ["Al", 0.1893, 0.3656, 0.8191], ["Sn", 0.3327, 0.4957, 0.6836], ["O", 0.088, 0.6144, 0.7455], ["O", 0.3455, 0.986, 0.9103], ["O", 0.2251, 0.9934, 0.8569], ["O", 0.1587, 0.7296, 0.8041], ["Sn", 0.3348, 0.9838, 0.6824], ["O", 0.045, 0.9139, 0.794], ["Sn", 0.3291, 0.8239, 0.9377], ["O", 0.8957, 0.0236, 0.7579], ["O", 0.5496, 0.2812, 0.8099], ["O", 0.2644, 0.4755, 0.9016], ["Sn", 0.279, 0.6327, 0.8747], ["O", 0.7113, 0.8467, 0.9609], ["Al", 0.3196, 0.7578, 0.7884], ["O", 0.8528, 0.6538, 0.6567], ["O", 0.6569, 0.8706, 0.6627], ["O", 0.5372, 0.5385, 0.9624], ["Sn", 0.8637, 0.845, 0.7767], ["O", 0.2282, 0.7651, 0.8576], ["Al", 0.1817, 0.1825, 0.9424], ["Sn", 0.4854, 0.1712, 0.9334], ["O", 0.0173, 0.0734, 0.9602], ["O", 0.1629, 0.3612, 0.6581], ["O", 0.6638, 0.4895, 0.7036], ["O", 0.5595, 0.0873, 0.7606], ["Sn", 0.6705, 0.9745, 0.7692], ["O", 0.1658, 0.6927, 0.9115], ["O", 0.507, 0.8307, 0.7991], ["Sn", 0.5232, 0.4272, 0.8294], ["O", 0.7155, 0.8066, 0.8618], ["O", 0.3159, 0.8688, 0.7597], ["O", 0.3168, 0.1563, 0.9581], ["O", 0.8552, 0.1622, 0.6591], ["Al", 0.6818, 0.4613, 0.8968], ["Sn", 0.6744, 0.2076, 0.7269], ["O", 0.9952, 0.3528, 0.7639], ["O", 0.0465, 0.8264, 0.9017], ["O", 0.4989, 0.6694, 0.7034], ["O", 0.3543, 0.1537, 0.6585], ["O", 0.8456, 0.6798, 0.9589], ["O", 0.9674, 0.4762, 0.6581], ["O", 0.6792, 0.9652, 0.9034], ["O", 0.6708, 0.3654, 0.6564], ["O", 0.8245, 0.8254, 0.7069], ["Al", 0.1379, 0.8724, 0.8198], ["O", 0.3425, 0.6661, 0.9605], ["O", 0.1619, 0.8979, 0.7123], ["O", 0.8875, 0.4394, 0.8146], ["O", 0.3509, 0.8228, 0.7032], ["Sn", 0.0447, 0.5842, 0.8353], ["O", 0.9597, 0.4754, 0.9583], ["O", 0.3618, 0.6612, 0.6572], ["O", 0.4715, 0.7118, 0.8558], ["O", 0.7809, 0.1503, 0.7913], ["Sn", 0.8322, 0.0282, 0.9367], ["Sn", 0.0696, 0.3141, 0.8865], ["O", 0.9086, 0.2279, 0.9133], ["O", 0.8237, 0.6664, 0.7548], ["O", 0.8846, 0.1775, 0.855], ["Al", 0.9025, 0.5633, 0.7421], ["O", 0.1979, 0.3296, 0.7535], ["Sn", 0.7188, 0.1288, 0.8793], ["O", 0.4647, 0.4637, 0.6562], ["O", 0.4739, 0.9983, 0.9597], ["O", 0.171, 0.4822, 0.7085], ["O", 0.1534, 0.1778, 0.904], ["O", 0.9356, 0.6268, 0.7051], ["O", 0.323, 0.9998, 0.8059], ["O", 0.8039, 0.1638, 0.9616], ["O", 0.4931, 0.4963, 0.7524], ["O", 0.2277, 0.3519, 0.9577], ["O", 0.5582, 0.0561, 0.8529], ["Al", 0.1887, 0.1397, 0.8662], ["O", 0.9832, 0.7386, 0.8429], ["Al", 0.3474, 0.3197, 0.7446], ["Sn", 0.6515, 0.6454, 0.7256], ["O", 0.3572, 0.4159, 0.8052], ["Al", 0.5805, 0.7884, 0.8891], ["Al", 0.1571, 0.4837, 0.7485], ["O", 0.1588, 0.8558, 0.6574], ["Al", 0.8244, 0.4945, 0.6779], ["O", 0.8552, 0.8855, 0.9155], ["Al", 0.7324, 0.7205, 0.9357], ["Al", 0.0216, 0.2037, 0.7637], ["Sn", 0.5019, 0.3298, 0.681], ["Al", 0.4806, 0.8082, 0.6797], ["O", 0.9696, 0.9687, 0.6618], ["O", 0.6567, 0.3011, 0.9609], ["O", 0.2023, 0.5285, 0.8276], ["O", 0.5899, 0.6267, 0.8098], ["Sn", 0.9952, 0.3363, 0.6837], ["O", 0.5692, 0.6614, 0.9145], ["O", 0.7803, 0.919, 0.8105], ["Sn", 0.8294, 0.0054, 0.6896], ["O", 0.0039, 0.0133, 0.8544], ["O", 0.0583, 0.4842, 0.8737], ["O", 0.0505, 0.2049, 0.8037], ["Sn", 0.3916, 0.5363, 0.9372], ["Al", 0.4524, 0.5744, 0.782], ["Al", 0.3853, 0.0517, 0.7691], ["O", 0.6883, 0.0256, 0.7206], ["O", 0.6651, 0.4822, 0.8592], ["Al", 0.6113, 0.78, 0.8283], ["O", 0.4188, 0.7715, 0.9049], ["O", 0.8256, 0.347, 0.7009], ["Sn", 0.8938, 0.8149, 0.8754], ["O", 0.833, 0.4535, 0.9118], ["O", 0.3132, 0.6076, 0.7697], ["O", 0.6576, 0.7797, 0.7593], ["O", 0.17, 0.2875, 0.8538], ["O", 0.7848, 0.644, 0.9049], ["Al", 0.8094, 0.3179, 0.9389], ["Sn", 0.9761, 0.6459, 0.9302], ["Al", 0.8471, 0.329, 0.7853], ["O", 0.9764, 0.1807, 0.7102], ["O", 0.3747, 0.2518, 0.8546], ["Al", 0.2127, 0.779, 0.7294]]}, "definitions": "The barrier for holes is the channel's valence edge less the insulator's, and that for electrons is the insulator's conduction edge less the channel's. By our own rule, the glass's valence edge passes over one filled level for every 20 anions, which in oxides usually puts it 0.2 to 0.7 eV under the highest, and with nitrogen can put it further. Its conduction edge passes over up to as many empty levels that are spread over fewer than ten atoms.", "run_times": ["r²SCAN and HSE06 on the channel's crystal (4 atoms): 11 s on 16 vCPUs (Intel Xeon).", "melt, quench and vibrations of the glass with PET-MAD, 6 runs (121 atoms): 2,527 to 3,013 s each on 4 vCPUs (AMD EPYC).", "r²SCAN relaxation of the glass in the DFT code, 6 runs (121 atoms): 102 to 208 s each on 16 vCPUs (AMD EPYC, Intel Xeon).", "levels of the glass in the DFT code, once with HSE06 and twice with dielectric-dependent PBE0, 6 runs (121 atoms): 276 to 430 s each on 16 vCPUs (AMD EPYC, Intel Xeon).", "melt and quench of the insulator on the channel with PET-MAD, 10 runs (298 atoms): 1,050 to 1,545 s each on 16 vCPUs (AMD EPYC).", "r²SCAN relaxation of the stack in the DFT code, 10 runs (388 atoms): 325 to 689 s each on 16 vCPUs (AMD EPYC, Intel Xeon)."]}